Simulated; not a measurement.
{"material": "Cu₃Au(111) on CaCO₃(10−14) (calcite structure)", "family": "metal films on oxides and halides", "design": {"metal": "Cu3Au(111)", "substrate": "CaCO3(10-14)"}, "interface": "Cu₃Au(111) on CaCO₃(10−14) (calcite structure)", "metal_structure": "L1₂", "model": "A clean film on a clean face, at 0 K. It is strained to a common cell with at least six of its atoms to a layer, and never to a smaller one or a multiple of that, even where the two lattices match, so it usually meets the face at many different sites. The work of adhesion is the work to part them, or twice the metal's surface energy if that is less. The contact angle follows from it by the Young–Dupré equation.", "method": "r²SCAN+rVV10 with PAW at 450 eV, in the DFT code. The learned potential PET-MAD searched for the face's reconstruction and the film's placing, and DFT relaxed the lowest that it found, with the ceramic's lower half held and the film's outer layers rigid. There is no dipole correction. Each material's crystal and surface energy, and an insulator's band edges, were calculated once beforehand, and aren't among this design's timed runs.", "check_against_measurements": {"summary": "The work of adhesion was compared with published wetting, mostly read at second hand (Harding 1970, Ogino 1973, Li 1992, Gladkikh 2015, and others). Nearly all is of liquid drops, whose works were divided by 0.78, the median ratio of the liquids' measured tensions to the calculated surface energies. On 46 pairs, changes were 0.73 J/m² off, against 0.84 for predicting none, but changes of substrate alone were no better than predicting none, and Fe, Co and Ni on silica came out about 1 J/m² too low. So the least change is supported only for a change of metal. A single contact angle, fitted to all pairs, does better, at 0.60. Pairs that reacted in the laboratory were left out, though some are allowed here, such as Ti on MgO. The angle was not scored, and the height and the barrier are unchecked. Three pairs that were found later, on Y₂O₃ and BaTiO₃, were missed by 0.4 to 0.6 J/m², and leave those figures nearly as they are. Only 16 of the listed crystals were compared, so the rest are unchecked, as are films of Sb, Bi and compounds.", "properties": {"work of adhesion": {"bar": "missed, with an error in a change of 0.73 J/m² where at most 0.45 was allowed, and 73% of signs right where 80% were needed", "least_change_taken_as_resolved": "0.8 J/m²"}}, "failed": {"a work of adhesion's change between two substrates": "an error in a change of 0.68 J/m², against a bar of 0.45 and 0.60 for predicting no change"}}, "warnings": ["To fit the cell, the film is strained by over 7% in one direction, far more than a thick film would hold. The work to part is that strained film's, while the metal's surface energy, which sets the contact angle and caps the work of adhesion, is the unstrained one.", "The film is perfectly ordered, and none of its elements is let gather at a face. Its contact angle is only formal."], "work_of_adhesion_J_per_m2": 0.57, "work_to_part_J_per_m2": 0.57, "work_to_part_before_sides_relax_J_per_m2": 0.7, "work_to_part_by_PET_MAD_J_per_m2": 0.34, "given_back_as_sides_relax_J_per_m2": {"film": 0.06, "ceramic": 0.07}, "contact_angle_degrees": 130, "metal_surface_energy_J_per_m2": 1.63, "ceramic_surface_energy_mean_of_both_faces_J_per_m2": 0.64, "first_layer_above_highest_ceramic_atom_angstrom": 2.24, "first_layer_to_nearest_ceramic_atom": {"Au–O": {"least_angstrom": 2.9, "mean_angstrom": 3.12, "film_atoms": 5, "film_atoms_near_the_least": 4, "near_means_within_angstrom": 0.35}, "Au–Ca": {"least_angstrom": 3.14, "mean_angstrom": 3.52, "film_atoms": 5, "film_atoms_near_the_least": 2, "near_means_within_angstrom": 0.35}, "Au–C": {"least_angstrom": 3.3, "mean_angstrom": 3.58, "film_atoms": 5, "film_atoms_near_the_least": 4, "near_means_within_angstrom": 0.35}, "Cu–O": {"least_angstrom": 2.12, "mean_angstrom": 2.87, "film_atoms": 15, "film_atoms_near_the_least": 5, "near_means_within_angstrom": 0.35}, "Cu–Ca": {"least_angstrom": 3.2, "mean_angstrom": 3.57, "film_atoms": 15, "film_atoms_near_the_least": 6, "near_means_within_angstrom": 0.35}, "Cu–C": {"least_angstrom": 3.05, "mean_angstrom": 3.56, "film_atoms": 15, "film_atoms_near_the_least": 7, "near_means_within_angstrom": 0.35}}, "in_the_top_angstrom_of_a_cell_of_the_bare_face": "4 O, 2 C and 2 Ca", "area_angstrom2": 120.4, "film_principal_strains": [0.084, -0.071], "angle_as_laid_between_film_shortest_in_plane_bond_and_face_shortest_repeat_degrees": 0.0, "k_mesh": [5, 1, 1], "electron_barrier_with_HSE06_edges_eV": 3.78, "ceramic_HSE06_gap_on_its_mesh_eV": 7.19, "barrier_range_over_the_middle_atoms_eV": 0.46, "barrier_definition": "The bulk's HSE06 conduction edge, lined up on the electrostatic potential at the slab's middle atoms, less the slab's r²SCAN+rVV10 Fermi level. The range is the span of those atoms' line-ups. That span is between single sites of a thin, relaxed slab, and isn't the mean's error. In 173 test designs the innermost atoms alone moved the mean by at most about 0.25 eV.", "bulk_HSE06_and_r2SCAN_edges_seconds_on_16_CPUs": 52, "crystals": ["CaCO₃ is indexed in R-3c, with a = 4.994 Å, c = 16.799 Å, as DFT relaxed it. It started from the Crystallography Open Database's entry 9000965, which PET-MAD relaxed first.", "Cu₃Au is indexed in Pm-3m, with a = 3.716 Å, as DFT relaxed it. It started from the Crystallography Open Database's entry 9013496, which PET-MAD relaxed first."], "structure_relaxed_by_PET_MAD": {"cell_angstrom": [[-2.635, 4.242, 0.0], [-20.482, -12.725, 0.0], [0.0, 0.0, 27.233]], "elements": ["O", "O", "O", "O", "O", "O", "Ca", "Ca", "Ca", "C", "C", "C", "C", "C", "C", "O", "O", "O", "Ca", "Ca", "Ca", "O", "O", "O", "O", "O", "O", "O", "O", "O", "O", "O", "O", "O", "O", "O", "Ca", "Ca", "Ca", "C", "C", "C", "C", "C", "C", "O", "O", "O", "Ca", "Ca", "Ca", "O", "O", "O", "O", "O", "O", "O", "O", "O", "O", "O", "O", "O", "O", "O", "Ca", "Ca", "Ca", "C", "C", "C", "C", "C", "C", "O", "O", "O", "Ca", "Ca", "Ca", "O", "O", "O", "O", "O", "O", "O", "O", "O", "Cu", "Cu", "Cu", "Cu", "Cu", "Cu", "Cu", "Cu", "Cu", "Cu", "Cu", "Cu", "Cu", "Cu", "Cu", "Au", "Au", "Au", "Au", "Au", "Cu", "Cu", "Cu", "Cu", "Cu", "Cu", "Cu", "Cu", "Cu", "Cu", "Cu", "Cu", "Cu", "Cu", "Cu", "Au", "Au", "Au", "Au", "Au", "Cu", "Cu", "Cu", "Cu", "Cu", "Cu", "Cu", "Cu", "Cu", "Cu", "Cu", "Cu", "Cu", "Cu", "Cu", "Au", "Au", "Au", "Au", "Au", "Cu", "Cu", "Cu", "Cu", "Cu", "Cu", "Cu", "Cu", "Cu", "Cu", "Cu", "Cu", "Cu", "Cu", "Cu", "Au", "Au", "Au", "Au", "Au"], "positions_angstrom": [[-5.65, 0.371, 5.501], [-12.478, -3.87, 5.501], [-19.305, -8.112, 5.501], [-1.394, 1.133, 5.5], [-8.222, -3.108, 5.5], [-15.049, -7.35, 5.5], [-7.685, 1.088, 6.257], [-14.512, -3.153, 6.257], [-21.339, -7.395, 6.257], [-7.999, -2.065, 6.18], [-14.826, -6.307, 6.18], [-21.653, -10.549, 6.18], [-4.616, 0.108, 6.18], [-11.444, -4.134, 6.18], [-18.271, -8.376, 6.18], [-8.759, -1.017, 6.097], [-15.586, -5.259, 6.097], [-22.414, -9.5, 6.097], [-1.65, -1.008, 6.256], [-8.478, -5.25, 6.256], [-15.305, -9.492, 6.256], [-4.014, -1.039, 6.095], [-10.842, -5.281, 6.095], [-17.669, -9.523, 6.095], [-6.969, -2.014, 6.98], [-13.797, -6.256, 6.98], [-20.624, -10.497, 6.98], [-4.112, 1.007, 6.979], [-10.939, -3.235, 6.979], [-17.767, -7.477, 6.979], [-1.645, -0.264, 8.45], [-8.472, -4.506, 8.45], [-15.3, -8.748, 8.45], [-7.016, 0.762, 8.451], [-13.843, -3.479, 8.451], [-20.671, -7.721, 8.451], [-3.653, 0.67, 9.227], [-10.48, -3.572, 9.227], [-17.308, -7.813, 9.227], [-4.042, -2.511, 9.227], [-10.869, -6.753, 9.227], [-17.697, -10.995, 9.227], [-0.628, -0.39, 9.227], [-7.456, -4.632, 9.227], [-14.283, -8.874, 9.227], [-4.721, -1.419, 9.227], [-11.548, -5.661, 9.227], [-18.376, -9.902, 9.227], [-7.066, -1.451, 9.227], [-13.894, -5.692, 9.227], [-20.721, -9.934, 9.227], [-2.585, 2.759, 9.227], [-9.412, -1.483, 9.227], [-16.24, -5.724, 9.227], [-5.669, 1.598, 10.018], [-12.524, -2.654, 10.056], [-19.329, -6.882, 10.022], [-7.138, -3.679, 10.035], [-13.941, -7.909, 10.011], [-20.792, -12.164, 10.035], [-7.045, -0.692, 11.592], [-14.116, -5.209, 11.427], [-20.926, -9.47, 11.543], [-3.172, 0.183, 11.392], [-10.076, -3.94, 11.566], [-16.634, -8.119, 11.521], [-6.49, -4.052, 12.279], [-13.334, -8.198, 12.252], [-20.178, -12.612, 12.254], [-2.77, 1.014, 12.274], [-9.627, -2.958, 12.269], [-16.342, -7.142, 12.296], [-5.986, -0.893, 12.294], [-13.246, -5.076, 12.353], [-19.799, -9.443, 12.177], [-3.278, 2.185, 12.355], [-10.277, -1.848, 12.282], [-17.053, -6.073, 12.309], [-5.656, 2.253, 12.276], [-12.628, -1.894, 12.314], [-19.407, -6.13, 12.265], [-5.374, -2.021, 12.227], [-12.362, -5.975, 12.557], [-19.103, -10.532, 12.236], [-1.848, 0.609, 13.087], [-8.538, -3.083, 12.936], [-15.3, -7.234, 13.058], [-5.52, 0.041, 13.051], [-13.331, -4.007, 13.081], [-19.383, -8.378, 12.722], [-21.423, -9.888, 15.377], [-18.88, -4.945, 15.399], [-34.168, -16.752, 15.175], [-31.714, -11.601, 15.118], [-26.623, -10.839, 15.462], [-25.167, -7.999, 15.182], [-20.052, -7.325, 15.367], [-35.499, -19.376, 15.065], [-32.928, -14.014, 15.444], [-27.775, -13.242, 15.377], [-22.673, -7.713, 15.443], [-17.584, -6.985, 15.418], [-35.61, -14.654, 15.448], [-30.422, -13.69, 15.415], [-25.259, -12.88, 15.166], [-24.051, -10.253, 15.314], [-21.442, -5.261, 15.282], [-36.742, -17.217, 15.343], [-31.627, -16.159, 15.285], [-29.158, -11.194, 15.286], [-23.783, -8.803, 17.455], [-18.605, -8.002, 17.473], [-36.545, -15.755, 17.503], [-31.456, -14.762, 17.488], [-26.274, -13.847, 17.394], [-25.102, -11.337, 17.444], [-22.512, -6.258, 17.474], [-17.347, -5.453, 17.5], [-32.606, -17.354, 17.432], [-30.174, -12.241, 17.46], [-22.488, -10.94, 17.447], [-19.953, -5.868, 17.484], [-35.12, -17.86, 17.3], [-32.722, -12.59, 17.454], [-27.679, -11.77, 17.532], [-26.343, -9.149, 17.374], [-21.188, -8.391, 17.489], [-15.993, -7.547, 17.428], [-34.002, -15.29, 17.437], [-28.853, -14.381, 17.433], [-23.556, -11.986, 19.587], [-21.041, -6.896, 19.587], [-36.372, -18.773, 19.587], [-33.857, -13.683, 19.587], [-28.706, -12.835, 19.587], [-22.298, -9.441, 19.587], [-19.783, -4.351, 19.587], [-35.115, -16.228, 19.587], [-29.964, -15.38, 19.587], [-27.449, -10.29, 19.587], [-24.874, -9.865, 19.587], [-19.723, -9.017, 19.587], [-37.69, -16.652, 19.587], [-32.539, -15.804, 19.587], [-30.024, -10.714, 19.587], [-23.616, -7.32, 19.587], [-18.465, -6.472, 19.587], [-33.797, -18.349, 19.587], [-31.282, -13.259, 19.587], [-26.131, -12.41, 19.587], [-21.001, -10.007, 21.733], [-18.485, -4.917, 21.733], [-33.817, -16.794, 21.733], [-31.302, -11.704, 21.733], [-26.151, -10.855, 21.733], [-24.894, -8.31, 21.733], [-19.743, -7.462, 21.733], [-35.075, -19.339, 21.733], [-32.56, -14.249, 21.733], [-27.409, -13.4, 21.733], [-22.318, -7.886, 21.733], [-17.168, -7.038, 21.733], [-35.135, -14.673, 21.733], [-29.984, -13.824, 21.733], [-24.834, -12.976, 21.733], [-23.576, -10.431, 21.733], [-21.061, -5.341, 21.733], [-36.392, -17.218, 21.733], [-31.242, -16.369, 21.733], [-28.727, -11.279, 21.733]]}, "structure_relaxed_by_DFT": {"cell_angstrom": [[-2.635, 4.242, 0.0], [-20.482, -12.725, 0.0], [0.0, 0.0, 27.233]], "elements": ["O", "O", "O", "O", "O", "O", "Ca", "Ca", "Ca", "C", "C", "C", "C", "C", "C", "O", "O", "O", "Ca", "Ca", "Ca", "O", "O", "O", "O", "O", "O", "O", "O", "O", "O", "O", "O", "O", "O", "O", "Ca", "Ca", "Ca", "C", "C", "C", "C", "C", "C", "O", "O", "O", "Ca", "Ca", "Ca", "O", "O", "O", "O", "O", "O", "O", "O", "O", "O", "O", "O", "O", "O", "O", "Ca", "Ca", "Ca", "C", "C", "C", "C", "C", "C", "O", "O", "O", "Ca", "Ca", "Ca", "O", "O", "O", "O", "O", "O", "O", "O", "O", "Cu", "Cu", "Cu", "Cu", "Cu", "Cu", "Cu", "Cu", "Cu", "Cu", "Cu", "Cu", "Cu", "Cu", "Cu", "Au", "Au", "Au", "Au", "Au", "Cu", "Cu", "Cu", "Cu", "Cu", "Cu", "Cu", "Cu", "Cu", "Cu", "Cu", "Cu", "Cu", "Cu", "Cu", "Au", "Au", "Au", "Au", "Au", "Cu", "Cu", "Cu", "Cu", "Cu", "Cu", "Cu", "Cu", "Cu", "Cu", "Cu", "Cu", "Cu", "Cu", "Cu", "Au", "Au", "Au", "Au", "Au", "Cu", "Cu", "Cu", "Cu", "Cu", "Cu", "Cu", "Cu", "Cu", "Cu", "Cu", "Cu", "Cu", "Cu", "Cu", "Au", "Au", "Au", "Au", "Au"], "positions_angstrom": [[-5.65, 0.371, 5.501], [-12.478, -3.87, 5.501], [-19.305, -8.112, 5.501], [-1.394, 1.133, 5.5], [-8.222, -3.108, 5.5], [-15.049, -7.35, 5.5], [-7.685, 1.088, 6.257], [-14.512, -3.153, 6.257], [-21.339, -7.395, 6.257], [-7.999, -2.065, 6.18], [-14.826, -6.307, 6.18], [-21.653, -10.549, 6.18], [-4.616, 0.108, 6.18], [-11.444, -4.134, 6.18], [-18.271, -8.376, 6.18], [-8.759, -1.017, 6.097], [-15.586, -5.259, 6.097], [-22.414, -9.5, 6.097], [-1.65, -1.008, 6.256], [-8.478, -5.25, 6.256], [-15.305, -9.492, 6.256], [-4.014, -1.039, 6.095], [-10.842, -5.281, 6.095], [-17.669, -9.523, 6.095], [-6.969, -2.014, 6.98], [-13.797, -6.256, 6.98], [-20.624, -10.497, 6.98], [-4.112, 1.007, 6.979], [-10.939, -3.235, 6.979], [-17.767, -7.477, 6.979], [-1.645, -0.264, 8.45], [-8.472, -4.506, 8.45], [-15.3, -8.748, 8.45], [-7.016, 0.762, 8.451], [-13.843, -3.479, 8.451], [-20.671, -7.721, 8.451], [-3.653, 0.67, 9.227], [-10.48, -3.572, 9.227], [-17.308, -7.813, 9.227], [-4.042, -2.511, 9.227], [-10.869, -6.753, 9.227], [-17.697, -10.995, 9.227], [-0.628, -0.39, 9.227], [-7.456, -4.632, 9.227], [-14.283, -8.874, 9.227], [-4.721, -1.419, 9.227], [-11.548, -5.661, 9.227], [-18.376, -9.902, 9.227], [-7.066, -1.451, 9.227], [-13.894, -5.692, 9.227], [-20.721, -9.934, 9.227], [-2.585, 2.759, 9.227], [-9.412, -1.483, 9.227], [-16.24, -5.724, 9.227], [-5.661, 1.601, 10.007], [-12.513, -2.649, 10.042], [-19.318, -6.878, 10.008], [-7.132, -3.673, 10.022], [-13.934, -7.904, 10.001], [-20.784, -12.157, 10.022], [-7.049, -0.684, 11.54], [-14.099, -5.158, 11.403], [-20.912, -9.444, 11.519], [-3.117, 0.174, 11.363], [-10.075, -3.939, 11.532], [-16.597, -8.132, 11.474], [-6.467, -4.038, 12.263], [-13.317, -8.201, 12.254], [-20.168, -12.593, 12.232], [-2.739, 1.033, 12.236], [-9.603, -2.948, 12.216], [-16.314, -7.137, 12.237], [-5.971, -0.882, 12.223], [-13.204, -5.057, 12.315], [-19.76, -9.431, 12.118], [-3.274, 2.196, 12.282], [-10.25, -1.833, 12.22], [-17.029, -6.071, 12.216], [-5.654, 2.261, 12.259], [-12.6, -1.882, 12.292], [-19.385, -6.116, 12.24], [-5.36, -2.011, 12.134], [-12.337, -5.982, 12.487], [-19.078, -10.532, 12.144], [-1.82, 0.661, 13.068], [-8.517, -3.081, 12.88], [-15.289, -7.223, 13.021], [-5.499, 0.043, 12.983], [-13.256, -4.003, 13.067], [-19.316, -8.377, 12.66], [-21.388, -9.92, 15.386], [-18.858, -4.963, 15.394], [-34.155, -16.829, 15.178], [-31.683, -11.608, 15.108], [-26.58, -10.893, 15.443], [-25.128, -8.019, 15.174], [-20.023, -7.34, 15.346], [-35.447, -19.332, 15.052], [-32.876, -14.023, 15.434], [-27.722, -13.26, 15.366], [-22.639, -7.735, 15.426], [-17.553, -6.992, 15.398], [-35.56, -14.705, 15.412], [-30.39, -13.702, 15.387], [-25.202, -12.922, 15.186], [-24.028, -10.282, 15.309], [-21.411, -5.273, 15.267], [-36.745, -17.211, 15.331], [-31.605, -16.186, 15.293], [-29.126, -11.218, 15.277], [-23.755, -8.805, 17.431], [-18.596, -8.004, 17.448], [-36.541, -15.742, 17.476], [-31.439, -14.754, 17.465], [-26.257, -13.874, 17.389], [-25.074, -11.376, 17.426], [-22.51, -6.261, 17.452], [-17.344, -5.458, 17.478], [-32.618, -17.39, 17.403], [-30.18, -12.259, 17.437], [-22.482, -10.955, 17.425], [-19.95, -5.876, 17.461], [-35.143, -17.857, 17.309], [-32.73, -12.592, 17.432], [-27.666, -11.793, 17.495], [-26.312, -9.188, 17.349], [-21.174, -8.386, 17.462], [-15.99, -7.554, 17.398], [-33.979, -15.302, 17.404], [-28.839, -14.386, 17.406], [-23.576, -11.982, 19.549], [-21.061, -6.892, 19.549], [-36.393, -18.768, 19.549], [-33.877, -13.678, 19.549], [-28.727, -12.83, 19.549], [-22.319, -9.436, 19.549], [-19.803, -4.346, 19.549], [-35.135, -16.223, 19.549], [-29.984, -15.375, 19.549], [-27.469, -10.285, 19.549], [-24.894, -9.861, 19.549], [-19.743, -9.012, 19.549], [-37.71, -16.647, 19.549], [-32.56, -15.799, 19.549], [-30.044, -10.709, 19.549], [-23.636, -7.316, 19.549], [-18.486, -6.467, 19.549], [-33.817, -18.344, 19.549], [-31.302, -13.254, 19.549], [-26.152, -12.406, 19.549], [-21.021, -10.002, 21.694], [-18.506, -4.912, 21.694], [-33.837, -16.789, 21.694], [-31.322, -11.699, 21.694], [-26.172, -10.85, 21.694], [-24.914, -8.305, 21.694], [-19.763, -7.457, 21.694], [-35.095, -19.334, 21.694], [-32.58, -14.244, 21.694], [-27.429, -13.395, 21.694], [-22.339, -7.881, 21.694], [-17.188, -7.033, 21.694], [-35.155, -14.668, 21.694], [-30.004, -13.82, 21.694], [-24.854, -12.971, 21.694], [-23.596, -10.426, 21.694], [-21.081, -5.336, 21.694], [-36.413, -17.213, 21.694], [-31.262, -16.365, 21.694], [-28.747, -11.274, 21.694]]}, "run_times": ["search of a film's placings with PET-MAD (170 atoms): 247 s on 16 vCPUs (AMD EPYC).", "r²SCAN+rVV10 relaxation of a slab, 5 runs (80 to 170 atoms): 48 to 427 s each on 16 vCPUs (AMD EPYC, Intel Xeon).", "r²SCAN+rVV10 levels of a slab (170 atoms): 124 s on 16 vCPUs (AMD EPYC)."]}